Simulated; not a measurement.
{"formula": "Bi2CuSbSe5", "space_group": "Cmc2_1", "property": "electric field gradients and quadrupole couplings", "method": {"name": "r²SCAN+rVV10", "program": "dft", "known_error": "In our tests on 74 crystals, 83 quadrupole couplings of various elements lay typically 10% from the measured ones, and within 25% four times in five, though small ones can be far off."}, "notes": ["The gradients are for atoms at rest. Vzz is the tensor's principal value of largest size. A coupling is the size of eQVzz/h, for the isotope's tabulated quadrupole moment Q (Stone, IAEA, INDC(NDS)-0833, 2021, and for Bi arXiv:2503.19488). A site's number counts its element's sites in the structure's order. The gradients are calculated with harder PAW data than usual, which can change the gradients at elements other than Bi by about a tenth.", "Spin–orbit coupling is left out, which can move the gradients at and beside Bi and Sb. In our tests it moved some heavy elements' by next to nothing, and Bi's in Bi₂Se₃ by over half.", "The remaining notes are on the crystal's structure and ground state.", "The ground state's band edges weren't searched for again with spin–orbit coupling, so its gap with that may be too wide. The ground state's two gaps alone don't show whether spin–orbit coupling has inverted the bands.", "r²SCAN+rVV10 puts Cu's and Ag's filled d levels too high, so such a compound's gap is typically 0.6 to 1.1 eV too narrow, and can close.", "With spin–orbit coupling a gap in r²SCAN+rVV10 is usually too narrow, unless the bands are inverted, so it needn't be nearer the real one than the gap without."], "caution": "Some of these results are doubtful; see the notes after them.", "structure": {"cell": {"a": 4.045, "b": 17.986, "c": 12.804}, "sites": [["Bi", "4a", 0, 0.0877, 0], ["Bi", "4a", 0, 0.1144, 0.3955], ["Cu", "4a", 0, 0.4275, 0.2007], ["Sb", "4a", 0, 0.2262, 0.6425], ["Se", "4a", 0, 0.049, 0.5994], ["Se", "4a", 0, 0.2871, 0.9619], ["Se", "4a", 0, 0.3008, 0.2754], ["Se", "4a", 0, 0.3734, 0.658], ["Se", "4a", 0, 0.4882, 0.3681]], "relaxed_in": "r²SCAN+rVV10", "starting_structure": "a calculated one from the Alexandria database"}, "values": {"sites": {"Bi1": {"Vzz_1e21_V_per_m2": -20.4, "asymmetry": 0.15, "Vzz_axis": "towards a neighbouring Se", "isotope": "209Bi", "quadrupole_coupling_size_MHz": 208, "highest_NQR_line_MHz": 34.6}, "Bi2": {"Vzz_1e21_V_per_m2": -17.3, "asymmetry": 0.43, "Vzz_axis": "at 57° to its shortest bond (to Se)", "isotope": "209Bi", "quadrupole_coupling_size_MHz": 177, "highest_NQR_line_MHz": 29.0}, "Cu": {"Vzz_1e21_V_per_m2": -2.06, "asymmetry": 0.45, "isotope": "63Cu", "quadrupole_coupling_size_MHz": 11.0, "highest_NQR_line_MHz": 5.67}, "Sb": {"Vzz_1e21_V_per_m2": -9.86, "asymmetry": 0.08, "isotope": "121Sb", "quadrupole_coupling_size_MHz": 129, "highest_NQR_line_MHz": 38.8}, "Se1": {"Vzz_1e21_V_per_m2": -23.4, "asymmetry": 0.43}, "Se2": {"Vzz_1e21_V_per_m2": -21.9, "asymmetry": 0.04}, "Se3": {"Vzz_1e21_V_per_m2": -16.0, "asymmetry": 0.8}, "Se4": {"Vzz_1e21_V_per_m2": 12.7, "asymmetry": 0.33}, "Se5": {"Vzz_1e21_V_per_m2": -9.15, "asymmetry": 0.29}}}, "ground_state": {"method": "r²SCAN+rVV10", "program": "dft", "energy_above_hull_meV_per_atom": 47, "magnetic_order": "none"}, "notes_on_the_results": {"notes": ["By Löwdin's projections, Bi1's p orbital along the axis of Vzz holds 0.82 electrons, and the two across it 0.77 each on average; Bi2's p orbital along the axis of Vzz holds 0.83 electrons, and the two across it 0.77 each on average. These counts move charge from anions to cations, so they compare only between sites with like neighbours, and to about 0.03 electron. In our tests an imbalance of under 0.2 electron followed the gradient poorly.", "Where the asymmetry is near 1, Vzz's sign and axis say little."]}, "run_times": {"this_property": ["r²SCAN+rVV10 single point with electric field gradients (18 atoms, 120 k-points, 800 eV cutoff): 54 s on 16 vCPUs (AMD EPYC).", "r²SCAN+rVV10 single point (18 atoms, 120 k-points): 42 s on 16 vCPUs (AMD EPYC).", "Together these used 26 vCPU-minutes."]}}